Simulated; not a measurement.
{"formula": "LiBaAs", "space_group": "P-6m2", "property": "point defect", "of": {"defect": "C on As's site"}, "method": {"name": "HSE06 supercell at one k-point, with the atoms held where r²SCAN+rVV10 left them after a search in PBEsol, and corrected for its size", "program": "VASP 6.6.1, with our DFT code for the band gap and the permittivities, and pydefect 0.10.1 for the correction"}, "notes": ["Charges from +3 to −1 were calculated, in a supercell of 48 atoms whose images lie 11.9 Å apart. There, at one mean-value k-point, away from Γ, VASP relaxed 24 defect structures with PBEsol, and then, with r²SCAN+rVV10, the best at each charge that the defect held. A relaxation stops, often at its first step in the second functional, once it is predicted to gain under 4 meV more in the first or 8 meV in the second, and that gain is counted. One that runs out of steps may have up to 50 meV left. The size correction (after Kumagai and Oba) uses a static permittivity of 14 to 31 by axis.", "The remaining notes are on the crystal's structure and ground state.", "A real form can lie above another if it is made at high pressure or temperature. DFT can also misrank two forms, as r²SCAN puts rutile above anatase, and hcp Co above bcc."], "caution": "Some of these results are doubtful; see the notes after them.", "structure": {"cell": {"a": 4.506, "c": 4.571}, "sites": [["Li", "1a", 0, 0, 0], ["Ba", "1d", "1/3", "2/3", 0.5], ["As", "1e", "2/3", "1/3", 0]], "relaxed_in": "r²SCAN+rVV10", "starting_structure": "a calculated one from the Materials Project"}, "values": {"host_band_gap_eV": 1.22, "stable_charges": [3, 2, 1, 0, -1], "transition_levels": [{"charges": "+3/+2", "above_valence_band_eV": 0.15, "below_conduction_band_eV": 1.07}, {"charges": "+2/+1", "above_valence_band_eV": 0.34, "below_conduction_band_eV": 0.88}, {"charges": "+1/0", "above_valence_band_eV": 0.46, "below_conduction_band_eV": 0.77}, {"charges": "0/-1", "above_valence_band_eV": 0.87, "below_conduction_band_eV": 0.36}]}, "ground_state": {"method": "r²SCAN+rVV10", "program": "our DFT code", "energy_above_hull_meV_per_atom": 44, "magnetic_order": "none"}, "notes_on_the_results": {"notes": ["VASP then ran HSE06 on five of the defect's structures and on the perfect cell, with the atoms held. Those are the states that were stable in r²SCAN or might become so, and the hybrid hasn't tested any other charge. The valence-band top is the perfect cell's highest level, moved by r²SCAN's step from its k-point to the true top, and the gap of 1.2 eV is HSE06's by our DFT code.", "As the Fermi level rises through the gap, the defect's charge goes from +3 to +2, then +1, then 0, then −1. (+3/+2) lies 0.15 eV above the valence-band top and 1.07 eV below the conduction-band bottom. (+2/+1) lies 0.34 eV above the valence-band top and 0.88 eV below the conduction-band bottom. (+1/0) lies 0.46 eV above the valence-band top and 0.77 eV below the conduction-band bottom. (0/−1) lies 0.87 eV above the valence-band top and 0.36 eV below the conduction-band bottom.", "Counting from the valence-band top, the study from r²SCAN+rVV10's energies, in the same gap, has (+3/+2) at 0.13 eV; (+2/+1) at 0.18 eV; (+1/0) at 0.40 eV; (0/−1) at 0.89 eV.", "At a charge of −1, it has 3 Li at 2.22 Å and 3 Ba at 3.01 Å, where As had 3 Li at 2.60 Å and 6 Ba at 3.46 Å (of which 3 Ba are now 3.87 to 3.90 Å away), and lies 0.5 Å off the site. At a charge of 0, with one unpaired electron and 72% of the atoms' spin on one C, it has 3 Li at 2.25 to 2.30 Å and 3 Ba at 2.99 to 3.30 Å, where As had 3 Li at 2.60 Å and 6 Ba at 3.46 Å (of which 3 Ba are now 3.73 to 4.00 Å away), and lies 0.5 Å off the site. At a charge of +1, with two unpaired electrons and 79% of the atoms' spin on one C, it has 3 Li at 2.29 to 2.45 Å and 4 Ba at 3.22 to 3.49 Å, where As had 3 Li at 2.60 Å and 6 Ba at 3.46 Å (of which 2 Ba are now 3.72 Å away). At a charge of +2, with one unpaired electron and 61% of the atoms' spin on one C, it has 1 As at 1.96 Å and 3 Ba at 2.68 to 3.09 Å, where As had 3 Li at 2.60 Å and 6 Ba at 3.46 Å (of which 3 Li are now 3.34 to 4.17 Å away and 3 Ba are now 5.73 to 5.99 Å away), and lies 2.8 Å off the site. At a charge of +3, with two unpaired electrons and 57% of the atoms' spin on one C, it has 1 As at 1.89 Å and 3 Ba at 2.80 to 2.87 Å, where As had 3 Li at 2.60 Å and 6 Ba at 3.46 Å (of which 3 Li are now 3.84 to 4.07 Å away and 3 Ba are now 5.85 to 5.94 Å away), and lies 2.8 Å off the site.", "That near the valence-band top, and at so high a charge, (+3/+2) may not lie in the gap at all, given the error of the correction for the cell's size.", "Each charge's spin was chosen at a k-point that splits degenerate levels, and in PBEsol unless another came close there, so a higher one may be the true one. At a charge of +2 and +3 it has moved so far that it is really an interstitial beside a vacancy. Only the nearest neighbours are listed, so longer bonds may be left out.", "In r²SCAN another spin lay about as low at a charge of +2. The hybrid wasn't run with that spin, so such a charge may be more stable than it seems here.", "The charges +2 and +1 are stable by 0.10 eV at most, which is within this method's error, so they may not all be stable.", "The remaining notes are on the crystal's structure and ground state.", "The crystal lies 44 meV per atom above another structure of this formula, one built by analogy with a form of LiBaP, in space group P6_3/mmc.", "At its size, the gap in r²SCAN+rVV10 is typically 20 to 40% too narrow, by our tests, and can be under half the real one."], "on_the_method": {"known_error": "Only two deep acceptors' levels were checked, which were 0.06 and 0.13 eV deeper than measured."}}, "run_times": {"this_property": ["Our DFT code, r²SCAN single point, 2 runs (3 atoms): 7 s (5×5×5 k-mesh) and 7 s (8×8×8 k-mesh) on 4 vCPUs (AMD EPYC).", "Our DFT code, r²SCAN single point with band energies, 2 runs (3 atoms, 7×7×7 k-mesh): 7 s (bands at 3 k-points) and 11 s (bands at 133 k-points) on 4 vCPUs (AMD EPYC).", "Our DFT code, HSE06 single point with band energies (3 atoms, 6×6×6 k-mesh, bands at 1 k-point): 21 s on 16 vCPUs (AMD EPYC).", "Our DFT code, r²SCAN single point with band energies (3 atoms, 7×7×7 k-mesh, bands at 4 k-points): 8 s on 4 vCPUs (Intel Xeon).", "Our DFT code, r²SCAN DFPT Γ-point phonons, permittivity and Born charges with their ground state (3 atoms, 7×7×7 k-mesh, further k-points of its own for the field's response): 59 s on 4 vCPUs (Intel Xeon).", "pydefect, finite-size charge corrections, 30 runs: 1 to 3 s each on 4 vCPUs (AMD EPYC), summing to 61 s.", "Its runs, timed or not, include those on the perfect crystal, and the semilocal search for the defect's structures."]}}